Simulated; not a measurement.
{"material": "amorphous SiO₂/largely crystalline HfO₂ with an oxide layer of 75% Zr and 25% Ta", "family": "dipole layers between amorphous silica and largely crystalline hafnia", "design": {"dopant": "Zr", "codopant": "Ta", "share": 25}, "added_cations_1e14_per_cm2": {"Ta": 1.81, "Zr": 5.44}, "method": "Learned potentials made this structure. NEP89 quenched the two films, and PET-MAD relaxed them, and then, with every mass set to 25 u, melted the middle of the stack at 5000 K, held it at 3200 K for 4.5 ps, cooled it to 1400 K in 9 ps and then to 100 K, and relaxed it. r²SCAN at 500 eV (PAW, Γ point, dipole correction) then relaxed it for up to 12 steps, towards 0.12 eV/Å. Atoms tagged 0 stayed where the potentials put them, and those tagged 2 moved as one body. The undoped stacks' and crystalline oxides' values were calculated beforehand in the DFT code, with the same PAW files. A threshold shift is the vacuum step of a blank, which is the same stack with a layer of HfO₂, less this stack's.", "check_against_measurements": "This method missed its check: for six elements, differences between mean shifts were 0.32 V off, where 0.25 was allowed and predicting no change gives 0.44. That supports a large change's direction, and not its size. The other quantities are unchecked. No measured shift was compared for Zr.", "limits": "There is no silicon channel, gate metal or fixed charge, and the layer was put at the interface by hand. The potentials have no explicit long-range electrostatics. PET-MAD's energies favour large dipoles more than r²SCAN's do, so it probably exaggerates differences between layers. The slab's free faces can set its gap. The melt's height is fixed by an assumed volume for each oxide, which the added thickness mostly repeats.", "note": "This is one small glass. Its step scatters from glass to glass by 0.6 to 1.2 V, depending on the layer, so only the mean of many is a prediction. A state's shares are as the DFT code divides it among the atoms, and another division would give other shares.", "zero_of_the_shifts": "The blank only adds HfO₂ to HfO₂, which should shift nothing, yet its vacuum step lies 0.26 ± 0.05 V from that of the stack with no layer, for an unknown cause. So the zero of these shifts is unsure by about that much, and those from the blank were mostly more negative than the measured ones. This layer's mean shift is negative from the blank and positive from the stack with no layer, so the calculation doesn't show which way it moves a threshold.", "threshold_shift_of_all_cells_V": {"mean": -0.126, "standard_error": 0.059, "cells": 127, "mean_from_the_stack_with_no_layer": 0.139}, "r2SCAN": {"vacuum_step_hafnia_less_silica_eV": -2.451, "slab_gap_eV": 3.428, "highest_filled_state_shares": {"Si": 0.0, "O": 0.94, "Hf": 0.06, "Zr": 0.0, "Ta": 0.0}, "lowest_empty_state_shares": {"Si": 0.0, "O": 0.37, "Hf": 0.62, "Zr": 0.0, "Ta": 0.0}, "threshold_shift_V": 0.538, "largest_force_left_eV_per_angstrom": 0.096, "dopants": {"Ta": {"effective_coordination_number": 4.46, "oxygen_bond_angstrom": 1.913, "share_of_its_oxygens_on_Si": 0.38, "share_of_its_oxygens_on_Hf": 0.38}, "Zr": {"effective_coordination_number": 4.97, "oxygen_bond_angstrom": 2.075, "share_of_its_oxygens_on_Si": 0.42, "share_of_its_oxygens_on_Hf": 0.46}}, "Si_O_Si_bridges": 40, "oxygens_on_one_Si": 16, "O_O_bonds": 0}, "structure_from_the_learned_potentials": {"cell_angstrom": [10.5, 10.5, 29.0], "elements": "Si Si O O O O Si Si O Si Si Si O O Si O O O O O Si Si Si O Si Si O O Si Si O Si O O O O O Si Si O O O O O O O O O O O Si O Si O O O Si O O O Si O O O O O O O O Si Si O O O O O O O O Hf Hf O Hf Hf O O Hf O O Hf Hf O O O Hf O O O O O O O Hf O O Hf Hf Hf Hf O O Hf Hf O O O Hf Hf O O O O O O Hf O O Hf Hf O O O O Hf O O Hf O O O Hf O Hf O O Zr O O O O O Zr O O Zr O Ta O O Ta Zr O O Zr O O O O Zr", "tags": "0101000101110111110101010110000011101111000110111011010110100001100110101222221122222221122112121212111111122221122122211121221212122111112211111111111111111111111111111", "positions_angstrom": [[0.085, 1.847, 6.122], [0.967, 8.062, 9.129], [5.733, 1.923, 8.784], [7.138, 3.603, 14.916], [9.48, 2.924, 5.49], [9.494, 8.159, 6.061], [8.336, 3.964, 6.117], [10.288, 9.051, 11.695], [6.788, 7.422, 5.832], [4.11, 3.34, 11.328], [6.258, 1.903, 10.333], [1.636, 4.134, 13.033], [6.843, 3.628, 5.543], [4.308, 9.476, 11.921], [4.877, 8.152, 11.142], [3.608, 6.11, 17.575], [2.688, 8.076, 13.866], [9.057, 7.864, 11.68], [8.656, 5.58, 6.013], [8.432, 9.03, 9.622], [0.212, 9.227, 6.413], [8.233, 4.342, 10.785], [4.4, 2.756, 8.389], [8.072, 4.214, 12.441], [8.275, 7.118, 6.493], [8.702, 7.328, 9.605], [0.994, 8.739, 10.628], [4.267, 8.167, 5.05], [3.259, 9.254, 5.8], [3.869, 7.798, 8.169], [1.657, 8.867, 5.689], [5.261, 3.991, 5.804], [10.045, 2.503, 15.928], [8.09, 5.912, 10.306], [1.32, 6.29, 16.248], [4.216, 2.88, 5.178], [6.461, 8.117, 11.458], [7.401, 0.114, 14.272], [3.263, 6.689, 13.236], [3.781, 3.492, 9.715], [1.594, 2.156, 5.572], [10.28, 0.24, 5.926], [2.362, 7.375, 8.596], [4.699, 8.075, 9.54], [0.267, 8.947, 13.196], [8.092, 7.309, 8.114], [8.712, 1.272, 9.077], [2.67, 3.33, 12.074], [8.41, 1.293, 13.86], [3.715, 9.208, 7.371], [7.626, 7.926, 12.575], [9.63, 10.488, 11.302], [5.203, 6.975, 5.729], [4.966, 1.949, 11.339], [8.313, 3.641, 7.698], [4.051, 6.94, 11.84], [8.48, 0.066, 10.134], [0.012, 2.103, 7.723], [10.288, 6.976, 9.332], [4.516, 6.73, 7.169], [3.172, 1.799, 5.849], [5.078, 5.465, 5.104], [3.427, 1.845, 7.46], [9.63, 4.916, 15.304], [9.51, 3.652, 9.958], [3.462, 0.288, 5.293], [4.916, 3.97, 7.416], [5.858, 0.455, 13.757], [7.047, 0.557, 10.766], [9.313, 2.744, 8.591], [2.237, 7.0, 17.402], [0.502, 9.185, 8.031], [6.611, 6.126, 15.996], [4.371, 4.269, 22.137], [1.894, 2.514, 23.895], [4.703, 6.019, 23.949], [9.953, 2.512, 23.949], [1.894, 6.016, 23.896], [1.361, 7.629, 18.594], [7.306, 9.722, 17.769], [3.26, 9.516, 22.422], [7.143, 9.517, 23.893], [5.848, 7.765, 23.523], [0.597, 4.261, 23.524], [4.371, 0.767, 22.138], [1.843, 7.766, 21.936], [0.596, 7.762, 23.523], [3.249, 5.934, 20.4], [7.34, 3.516, 17.822], [0.599, 0.762, 23.525], [8.511, 9.515, 22.422], [2.071, 0.165, 17.893], [3.885, 0.397, 15.778], [9.623, 0.763, 22.137], [5.692, 0.685, 20.063], [7.093, 7.762, 21.936], [0.832, 10.128, 15.542], [1.894, 9.514, 23.895], [4.687, 2.977, 14.994], [7.145, 6.017, 23.896], [9.417, 10.379, 17.843], [3.792, 10.281, 19.756], [7.054, 4.03, 19.718], [1.993, 3.744, 14.608], [5.482, 0.752, 17.905], [3.913, 9.929, 17.537], [10.499, 4.344, 19.698], [3.26, 6.018, 22.422], [5.846, 0.765, 23.524], [4.702, 9.515, 23.949], [7.141, 2.514, 23.894], [4.901, 7.098, 16.068], [0.388, 0.918, 16.895], [9.954, 6.013, 23.947], [1.843, 4.265, 21.939], [6.233, 9.193, 19.711], [8.51, 2.512, 22.423], [8.51, 6.013, 22.422], [4.7, 2.518, 23.95], [8.933, 9.198, 20.351], [3.06, 2.653, 20.243], [4.614, 3.489, 17.652], [9.621, 4.261, 22.138], [5.736, 2.659, 20.193], [3.26, 2.517, 22.422], [7.093, 0.764, 21.938], [0.74, 10.013, 20.164], [5.845, 4.266, 23.525], [9.419, 0.672, 19.747], [7.09, 4.266, 21.939], [7.528, 0.758, 19.153], [1.843, 0.767, 21.937], [9.621, 7.764, 22.135], [6.83, 7.264, 19.768], [7.302, 0.038, 15.915], [5.754, 5.602, 19.381], [0.316, 8.024, 20.233], [0.392, 1.932, 18.984], [4.372, 7.767, 22.135], [9.953, 9.512, 23.948], [2.091, 0.967, 19.739], [8.183, 5.832, 20.304], [3.626, 4.523, 19.163], [1.982, 2.356, 16.606], [9.513, 7.702, 15.697], [8.599, 6.223, 16.52], [2.924, 8.279, 16.602], [7.906, 7.688, 18.101], [7.021, 3.336, 10.364], [1.968, 5.732, 12.957], [7.782, 9.195, 13.567], [0.72, 4.197, 16.477], [4.338, 5.998, 14.313], [8.828, 2.788, 20.3], [0.816, 8.302, 14.94], [0.228, 6.058, 20.47], [3.09, 2.105, 15.048], [7.258, 6.585, 13.367], [5.487, 8.584, 17.322], [4.27, 9.973, 13.745], [9.034, 3.19, 14.099], [9.733, 4.929, 17.939], [1.654, 4.376, 18.481], [6.219, 4.912, 13.67], [5.058, 4.385, 12.139], [5.07, 8.572, 14.683], [2.924, 0.929, 13.574], [0.137, 3.635, 12.893], [6.006, 2.626, 16.713]]}, "structure_after_r2SCAN": {"cell_angstrom": [10.5, 10.5, 29.0], "elements": "Si Si O O O O Si Si O Si Si Si O O Si O O O O O Si Si Si O Si Si O O Si Si O Si O O O O O Si Si O O O O O O O O O O O Si O Si O O O Si O O O Si O O O O O O O O Si Si O O O O O O O O Hf Hf O Hf Hf O O Hf O O Hf Hf O O O Hf O O O O O O O Hf O O Hf Hf Hf Hf O O Hf Hf O O O Hf Hf O O O O O O Hf O O Hf Hf O O O O Hf O O Hf O O O Hf O Hf O O Zr O O O O O Zr O O Zr O Ta O O Ta Zr O O Zr O O O O Zr", "tags": "0101000101110111110101010110000011101111000110111011010110100001100110101222221122222221122112121212111111122221122122211121221212122111112211111111111111111111111111111", "positions_angstrom": [[0.085, 1.847, 6.122], [0.989, 8.071, 9.107], [5.733, 1.923, 8.784], [7.507, 3.72, 14.864], [9.48, 2.924, 5.49], [9.494, 8.159, 6.061], [8.336, 3.964, 6.117], [10.385, 9.101, 11.63], [6.788, 7.422, 5.832], [4.277, 3.47, 11.275], [6.329, 1.924, 10.301], [1.85, 4.385, 12.962], [6.843, 3.628, 5.543], [4.558, 9.638, 11.798], [5.056, 8.266, 11.046], [4.026, 6.313, 17.416], [2.964, 8.304, 13.773], [9.198, 7.883, 11.638], [8.656, 5.58, 6.013], [8.478, 9.039, 9.6], [0.212, 9.227, 6.413], [8.311, 4.368, 10.735], [4.4, 2.756, 8.389], [8.204, 4.257, 12.392], [8.275, 7.118, 6.493], [8.746, 7.34, 9.579], [1.081, 8.77, 10.579], [4.267, 8.167, 5.05], [3.259, 9.254, 5.8], [3.869, 7.798, 8.169], [1.657, 8.867, 5.689], [5.261, 3.991, 5.804], [10.465, 2.664, 15.767], [8.14, 5.936, 10.296], [1.731, 6.504, 16.085], [4.216, 2.88, 5.178], [6.629, 8.172, 11.391], [7.724, 0.258, 14.116], [3.506, 6.892, 13.181], [3.836, 3.543, 9.701], [1.594, 2.156, 5.572], [10.28, 0.24, 5.926], [2.362, 7.375, 8.596], [4.787, 8.137, 9.471], [0.417, 9.05, 13.115], [8.092, 7.309, 8.114], [8.692, 1.287, 9.054], [2.878, 3.519, 12.075], [8.771, 1.408, 13.707], [3.715, 9.208, 7.371], [7.78, 7.988, 12.523], [9.694, 10.52, 11.235], [5.203, 6.975, 5.729], [5.077, 2.053, 11.353], [8.313, 3.641, 7.698], [4.228, 7.08, 11.757], [8.512, 0.071, 10.103], [0.012, 2.103, 7.723], [10.323, 6.976, 9.311], [4.516, 6.73, 7.169], [3.172, 1.799, 5.849], [5.078, 5.465, 5.104], [3.427, 1.845, 7.46], [9.988, 5.075, 15.205], [9.583, 3.663, 9.934], [3.462, 0.288, 5.293], [4.916, 3.97, 7.416], [6.2, 0.671, 13.596], [7.087, 0.561, 10.753], [9.313, 2.744, 8.591], [2.667, 7.214, 17.224], [0.502, 9.185, 8.031], [6.945, 6.257, 15.946], [4.898, 4.495, 21.952], [2.421, 2.74, 23.71], [5.23, 6.245, 23.764], [10.48, 2.738, 23.764], [2.421, 6.242, 23.71], [1.776, 7.833, 18.403], [7.768, 9.91, 17.611], [3.787, 9.742, 22.237], [7.67, 9.743, 23.708], [6.375, 7.991, 23.338], [1.124, 4.487, 23.339], [4.898, 0.993, 21.953], [2.37, 7.992, 21.751], [1.123, 7.988, 23.338], [3.773, 6.181, 20.222], [7.768, 3.681, 17.647], [1.126, 0.988, 23.339], [9.038, 9.741, 22.236], [2.549, 0.395, 17.709], [4.373, 0.762, 15.661], [10.15, 0.989, 21.952], [6.168, 0.901, 19.888], [7.62, 7.988, 21.751], [1.235, 10.282, 15.394], [2.421, 9.74, 23.71], [5.06, 3.349, 14.768], [7.672, 6.244, 23.711], [9.886, 10.576, 17.674], [4.268, 10.497, 19.57], [7.541, 4.236, 19.538], [2.265, 3.985, 14.512], [5.958, 0.962, 17.768], [4.383, 10.166, 17.348], [10.954, 4.588, 19.567], [3.787, 6.244, 22.237], [6.373, 0.991, 23.339], [5.229, 9.741, 23.763], [7.668, 2.74, 23.708], [5.297, 7.313, 15.927], [0.849, 1.101, 16.72], [10.481, 6.239, 23.761], [2.37, 4.491, 21.754], [6.716, 9.4, 19.558], [9.037, 2.738, 22.238], [9.038, 6.239, 22.236], [5.227, 2.744, 23.765], [9.424, 9.419, 20.171], [3.566, 2.865, 20.07], [5.017, 3.683, 17.476], [10.148, 4.487, 21.953], [6.252, 2.872, 20.061], [3.787, 2.743, 22.236], [7.62, 0.99, 21.752], [1.246, 10.227, 20.002], [6.372, 4.492, 23.34], [9.89, 0.887, 19.558], [7.618, 4.493, 21.754], [8.007, 0.96, 18.982], [2.37, 0.993, 21.752], [10.148, 7.99, 21.949], [7.287, 7.466, 19.609], [7.676, 0.215, 15.756], [6.232, 5.784, 19.194], [0.801, 8.252, 20.058], [0.867, 2.137, 18.816], [4.899, 7.993, 21.95], [10.48, 9.739, 23.763], [2.567, 1.191, 19.552], [8.67, 6.048, 20.125], [4.079, 4.745, 18.99], [2.402, 2.587, 16.463], [9.824, 7.854, 15.605], [8.931, 6.352, 16.406], [3.385, 8.5, 16.481], [8.341, 7.877, 17.961], [7.112, 3.344, 10.321], [2.172, 5.979, 12.916], [7.998, 9.294, 13.46], [1.094, 4.404, 16.351], [4.596, 6.21, 14.234], [9.318, 3.007, 20.126], [1.1, 8.451, 14.809], [0.727, 6.29, 20.351], [3.483, 2.402, 14.894], [7.41, 6.666, 13.341], [5.948, 8.795, 17.16], [4.593, 10.209, 13.59], [9.349, 3.315, 14.011], [10.135, 5.14, 17.824], [2.086, 4.601, 18.343], [6.418, 4.933, 13.586], [5.259, 4.534, 12.022], [5.367, 8.813, 14.545], [3.222, 1.143, 13.514], [0.355, 3.905, 12.775], [6.418, 2.814, 16.547]]}, "run_times": ["melt and quench of 2 cells with the learned potential PET-MAD, 64 runs (169 atoms): 3,575 to 5,745 s each on 4 vCPUs (AMD EPYC).", "r²SCAN relaxation, 128 runs (169 atoms): 101 to 1,097 s each on 16 vCPUs (AMD EPYC, Intel Xeon).", "HSE06 single point, 4 runs (169 atoms): 649 to 826 s each on 16 vCPUs (AMD EPYC, Intel Xeon)."]}